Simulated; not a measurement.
{"formula": "Mg2IrGe2", "space_group": "P4/mbm", "property": "relaxed structure and formation energy", "method": {"name": "r²SCAN", "program": "dft", "known_error": "On alloys and other crystals with few anions or none in our tests, it missed measured formation enthalpies by 0.05 eV per atom and volumes by 1.5% on average. Its competing phases and elements may have used any of our builds. Put on one zero, their energies agreed within 0.13 meV per atom in nine of ten, but about one magnetic run in fifty ended in another state."}, "notes": ["A learned potential took the relaxation's first steps, and DFT finished it. No distortion of lower symmetry was looked for, except any that an order of spins or orbitals brings, so the crystal may be unstable against one.", "The values with spin–orbit coupling rest on a further run, with no atom moved. All the others leave it out.", "The hull is built from a list of measured and predicted phases of these elements, in the same method. Most of those were relaxed by a learned potential and then loosely by DFT, which in a few left the potential's cell as it was.", "In our tests the cohesive energies of 22 transition metals missed by 0.4 eV per atom on average, and a compound carries its elements' errors in proportion.", "The states at the Fermi level are averaged over about 0.1 eV.", "The formation energy is relative to hcp Mg, fcc Ir and diamond Ge."], "values": {"formation_energy_eV_per_atom": -0.398, "energy_above_hull_meV_per_atom": 26, "cohesive_energy_eV_per_atom": 4.06, "band_gap_eV": 0.0, "states_at_fermi_level_per_eV_per_atom": 0.15, "unenhanced_sommerfeld_coefficient_mJ_per_K2_per_mol_of_atoms": 0.35, "density_g_per_cm3": 7.52, "volume_Å3_per_atom": 17.05, "magnetic_order": "none", "formation_energy_with_spin_orbit_eV_per_atom": -0.391, "band_gap_with_spin_orbit_eV": 0.0, "states_at_fermi_level_with_spin_orbit_per_eV_per_atom": 0.15, "dimensions_of_bonding": 3, "is_polar": false, "nearest_neighbours_Å": {"Ge–Ge": 2.45, "Ir–Ge": 2.49, "Mg–Ge": 2.68}, "neighbours": {"Mg": "6 Ge (2 at 2.68 and 4 at 2.90 Å), 4 Ir at 3.14 Å and 5 Mg (1 at 3.21 and 4 at 3.33 Å)", "Ir": "4 Ge at 2.49 Å and 8 Mg at 3.14 Å", "Ge": "1 Ge at 2.45 Å, 2 Ir at 2.49 Å and 6 Mg (2 at 2.68 and 4 at 2.90 Å)"}, "lowest_mixture_of_other_formulas": [{"formula": "MgIrGe", "space_group": "Pnma", "share_of_atoms": 0.6, "formation_energy_eV_per_atom": -0.531, "structure_is_from": "OQMD"}, {"formula": "Mg2Ge", "space_group": "Fm-3m", "share_of_atoms": 0.3, "formation_energy_eV_per_atom": -0.351, "structure_is_from": "the Materials Project"}, {"formula": "Ge", "share_of_atoms": 0.1}], "energy_above_that_mixture_meV_per_atom": 26}, "structure": {"cell": {"a": 6.393, "c": 4.172}, "sites": [["Mg", "4g", 0.1775, 0.6775, 0], ["Ir", "2b", 0, 0, 0.5], ["Ge", "4h", 0.3644, 0.8644, 0.5]], "relaxed_in": "r²SCAN", "before_relaxation": {"source": "a calculated one from the Open Quantum Materials Database", "space_group": "P4/mbm", "cell": {"a": 6.434, "c": 4.195}, "sites": [["Mg", "4g", 0.177, 0.677, 0], ["Ir", "2b", 0, 0, 0.5], ["Ge", "4h", 0.3641, 0.8641, 0.5]]}}, "notes_on_the_results": {"notes": ["Another structure of this formula, one from Alexandria in space group C2/m, lies 1 meV per atom above the crystal, which counts as a tie, and its volume is about 5% larger.", "No moments survive from a start with parallel spins."]}, "run_times": {"relaxation_and_ground_state": ["The learned potential PET-MAD, first guess at the structure, which DFT may not use (10 atoms): 13 s on 4 vCPUs (AMD EPYC).", "r²SCAN single point, 4 runs (10 atoms): from 7 s (180 k-points, light settings) to 16 s (504 k-points) on 4 vCPUs (AMD EPYC), summing to 44 s.", "r²SCAN relaxation (10 atoms, 216 k-points, 4 steps): 15 s on 4 vCPUs (AMD EPYC).", "r²SCAN relaxation (10 atoms, 504 k-points, 5 steps): 9 s on 16 vCPUs (AMD EPYC).", "r²SCAN single point with band energies (10 atoms, 250 k-points, bands at 153 k-points): 7 s on 16 vCPUs (AMD EPYC).", "r²SCAN single point with density of states (10 atoms, 175 k-points, 1,400-point k-mesh for the density of states): 8 s on 16 vCPUs (AMD EPYC).", "r²SCAN+SOC single point with density of states (10 atoms, 175 k-points, 1,400-point k-mesh for the density of states): 19 s on 16 vCPUs (AMD EPYC).", "Together these used 16 vCPU-minutes."]}}